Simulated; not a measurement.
{"formula": "TlRuTeO6", "space_group": "P312", "property": "Bader charges", "method": {"name": "r²SCAN, with Bader's analysis of the density", "program": "our DFT code", "known_error": "In our tests on over 100 crystals, our DFT code's and VASP's mean charges of an element differed by 0.01 e in the median, and by about 0.3 e at most, in perchlorates, where our DFT code's match a calculation with all the electrons."}, "notes": ["A Bader charge is not an oxidation state: in a salt it's usually smaller, and in an alloy it also counts how the atoms share the space.", "Our own script averages the atoms' charges, and gives any maximum of the density on a bond between two like atoms of a non-metal or metalloid to those atoms.", "The values leave out spin–orbit coupling.", "The remaining notes are on the crystal's structure and ground state.", "The magnetic orders were compared without spin–orbit coupling, which is strong on Ru, and can change which is lowest.", "r²SCAN can choose the wrong magnetic order, or give one to a crystal that really has none."], "caution": "The crystal's structure or ground state is in some doubt; see the notes after the results.", "structure": {"cell": {"a": 5.202, "c": 6.176}, "sites": [["Tl", "1a", 0, 0, 0], ["Ru", "1d", "1/3", "2/3", 0.5], ["Te", "1f", "2/3", "1/3", 0.5], ["O", "6l", -0.0015, 0.3789, 0.6748]], "relaxed_in": "r²SCAN", "starting_structure": "a calculated one from the Alexandria database"}, "values": {"mean_charges_e": {"Tl": 0.91, "Ru": 2.11, "Te": 3.33, "O": -1.06}, "mean_basin_volumes_Å3": {"Tl": 31.0, "Ru": 10.2, "Te": 9.0, "O": 15.2}}, "ground_state": {"method": "r²SCAN", "program": "our DFT code", "energy_above_hull_meV_per_atom": 24, "magnetic_order": "antiferromagnetic", "kind_of_order_is_decided_in_this_method": false}, "notes_on_the_results": {"notes": ["The basins leave out 2% of the cell, where the density is under 0.001 electrons per bohr³.", "The remaining notes are on the crystal's structure and ground state.", "The magnetic order is undecided, since the states that were compared may fill their orbitals differently.", "Without a U, the gap in r²SCAN of a compound with moments on an open d shell can be several times too narrow."]}, "run_times": {"this_property": ["Our DFT code, r²SCAN single point with Bader charges (18 atoms, 135 k-points, spin-polarised): 35 s on 16 vCPUs (Intel Xeon)."]}}